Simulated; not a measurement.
{"formula": "Y2Pt3AuGa4", "space_group": "P-4m2", "property": "orbital make-up of the electronic states", "method": {"name": "r²SCAN, with Löwdin's projections of the states", "program": "our DFT code", "known_error": "In our tests on 61 crystals, our DFT code and VASP agreed within 0.05 eV on a centre and 1 point on a share nine times in ten, but another choice of orbitals often changes a share by 10 to 60% of itself, and typically moves a centre by 0.1 eV, or by 0.3 for an early metal's d and 0.7 for a metal's p."}, "notes": ["Our DFT code projects the states on free atoms' orbitals, made orthogonal by Löwdin's method, and our own script averages over energy, so counts and shares are approximate.", "A shell's centre is the mean energy of the middle 80% of its filled states, over all its element's atoms, and its marks are the means around their 10% and 90% points. Its count includes its share of the bonds, so a formally empty shell has one too.", "Energies are from the Fermi level, and states are counted down to −12 eV, or −17 for Y 4d, Ga 4s and Ga 4p. A shell may have gaps between its marks, so its centre is a mean and needn't be a level. Weight in a distant band can pull a mark far out, and the centre too.", "Densities of states are of both spins, and are converged to about 5%, except beside narrow peaks and in dips. Those at the Fermi level are averaged over about 0.1 eV, so beside a steep edge they take in its tail.", "The rest of the states lies in shells that aren't named, such as most elements' outer s, or in no orbital, as between the atoms. Most metals' empty p shells aren't projected on, so their neighbours' counts and shares take in part of that weight.", "The d shell of Y is wide enough to take in part of the neighbours' states, so its weight in the filled states and at the Fermi level can be too high.", "These states are calculated without spin–orbit coupling, which would split Au 5d and Pt 5d."], "structure": {"cell": {"a": 4.226, "c": 10.459}, "sites": [["Y", "2g", 0, 0.5, 0.2583], ["Pt", "1a", 0, 0, 0], ["Pt", "2g", 0, 0.5, 0.6326], ["Au", "1b", 0.5, 0.5, 0], ["Ga", "1c", 0.5, 0.5, 0.5], ["Ga", "1d", 0, 0, 0.5], ["Ga", "2g", 0, 0.5, 0.8637]], "relaxed_in": "r²SCAN", "starting_structure": "a calculated one from the Alexandria database"}, "values": {"filled_shells": {"Y 4d": {"electrons_per_atom": 1.9, "centre_eV": -2.59, "lower_mark_eV": -7.1, "upper_mark_eV": -0.2}, "Pt 5d": {"electrons_per_atom": 9.0, "centre_eV": -3.67, "lower_mark_eV": -5.4, "upper_mark_eV": -2.1}, "Au 5d": {"electrons_per_atom": 9.5, "centre_eV": -5.32, "lower_mark_eV": -6.6, "upper_mark_eV": -3.4}, "Ga 4s": {"electrons_per_atom": 1.2, "centre_eV": -7.09, "lower_mark_eV": -9.5, "upper_mark_eV": -1.8}, "Ga 4p": {"electrons_per_atom": 2.3, "centre_eV": -3.5, "lower_mark_eV": -7.2, "upper_mark_eV": -0.4}}, "states_at_the_fermi_level_per_eV_per_atom": 0.48, "mean_states_per_eV_per_atom_in_ranges_from_the_fermi_level": {"−1.5 to 0 eV": 0.48, "−0.3 to 0 eV": 0.58, "0 to 0.3 eV": 0.45, "0 to 1.5 eV": 0.38}, "shares_at_the_fermi_level_percent": {"Ga 4p": 35, "Y 4d": 33, "Pt 5d": 18, "Ga 4s": 3, "Au 5d": 3, "the rest": 8}, "states_at_the_fermi_level_per_eV_per_atom_of_its_element": {"Y 4d": 0.78, "Pt 5d": 0.29, "Au 5d": 0.14, "Ga 4s": 0.039, "Ga 4p": 0.42}}, "ground_state": {"method": "r²SCAN", "program": "our DFT code", "energy_above_hull_meV_per_atom": 26, "magnetic_order": "none"}, "notes_on_the_results": {"notes": ["Within 1.5 eV of the Fermi level the density of states, per eV and atom and averaged over about 0.1 eV, is highest (0.68) at −0.30 eV. It stays above half of that from −1.28 to +1.08 eV. Within 1.5 eV of the Fermi level it is lowest (0.29) at +1.35 eV."]}, "run_times": {"this_property": ["Our DFT code, r²SCAN single point with density of states (10 atoms, 324 k-points, 1,792-point k-mesh for the density of states): 36 s on 16 vCPUs (AMD EPYC)."]}}